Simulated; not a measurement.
{"formula": "BiSb3S6", "space_group": "P2_1/m", "property": "vacancy", "of": {"defect": "Sb vacancy", "site": ["Sb", "2e", 0.9665, 0.25, 0.6916], "charge": 0}, "method": {"name": "r²SCAN+rVV10 supercell, relaxed in a fixed cell", "program": "dft", "known_error": "In 25 pure metals the vacancy's energy was 0.3 eV from the measured one on average and up to 1.1 eV off, and five vacancies other than O's in compounds with a gap were 0.2 to 1.1 eV too low; no alloy or metallic compound was checked, and of magnetic compounds only two oxides, whose O vacancies were 0.3 and 0.9 eV too high."}, "notes": ["It is in a supercell of 60 atoms that repeats every 11.3 Å.", "In the compound the chemical potential of Sb is at most its element's, and wherever it is lower, the vacancy costs less by as much.", "This functional tends to spread holes that may really be localised, with a distortion and a deep level, and no starting structure was made to localise a single one.", "Only the neutral defect was calculated, though in a crystal with a gap a charged one may cost less.", "An element's sites are numbered in the order in which the structure lists them.", "The values leave out spin–orbit coupling.", "The remaining notes are on the crystal's structure and ground state.", "Without spin–orbit coupling, a narrow gap in r²SCAN+rVV10 of a compound of Sb, Te, Hg or Tl can be too wide as well as too narrow.", "With spin–orbit coupling a gap in r²SCAN+rVV10 is usually too narrow, so it needn't be nearer the real one than the gap without."], "caution": "Some of these results are doubtful; see the notes after them.", "structure": {"cell": {"a": 11.314, "b": 3.868, "c": 11.591, "beta": 100.21}, "sites": [["Bi", "2e", 0.1803, 0.25, 0.0144], ["Sb", "2e", 0.3419, 0.25, 0.4112], ["Sb", "2e", 0.5783, 0.25, 0.1589], ["Sb", "2e", 0.9665, 0.25, 0.6916], ["S", "2e", 0.1245, 0.25, 0.4525], ["S", "2e", 0.2715, 0.25, 0.7945], ["S", "2e", 0.62, 0.25, 0.4437], ["S", "2e", 0.6159, 0.25, 0.9572], ["S", "2e", 0.7844, 0.25, 0.7751], ["S", "2e", 0.9591, 0.25, 0.1152]], "relaxed_in": "r²SCAN+rVV10", "starting_structure": "a calculated one from the Alexandria database"}, "values": {"formation_energy_with_its_atom_put_in_its_element_eV": 2.04, "the_same_with_no_atom_moved_eV": 3.63, "element_as": "rhombohedral Sb (space group R-3m)", "change_of_net_moment_muB": null}, "ground_state": {"method": "r²SCAN+rVV10", "program": "dft", "energy_above_hull_meV_per_atom": 22, "magnetic_order": "none"}, "notes_on_the_results": {"notes": ["Of the sites that DFT relaxed, the cheapest is Sb3. In the unrelaxed cell, electrons or holes crowd the bands, for which our own rough estimate has taken 0.31 eV off. Without such corrections, relaxing gains 1.77 eV.", "Relaxing moves the nearest atoms: 3 S by between 0.85 Å inwards and 0.25 Å outwards. The distances that shorten by 0.4 Å or more, to under 3.6 Å, are 1 S–S from 3.57 to 2.07 Å, 1 S–Sb from 2.97 to 2.53 Å and 1 S–S from 4.02 to 3.52 Å.", "It has no moment in this cell, where both spins share an odd number of electrons equally, though a lone vacancy would have at least one unpaired. The crystal's gap in r²SCAN+rVV10 is 0.98 eV, and the vacancy leaves 1.0 holes in the valence band or near it. Electrons or holes crowd the band of so small a cell, and an estimate of that, 0.13 eV, has been taken off the energy. Even so, the vacancy's energy can lie 0.5 eV from a lone one's.", "A learned potential (PET-OMat) gave DFT its first guesses. It also pushed the atoms around this vacancy to look for other minima, and the lowest that it reached in that way led DFT to the form that counts. Such a search can miss a still lower one. 22 further starting structures for DFT had a new bond between two of the vacancy's anions, or one anion moved into the empty site. Those gave no clearly lower form. Also relaxed: Sb1 from a pushed guess, 0.09 eV higher (its largest move is S's 1.47 Å and its shortest new contact is S–S at 2.06 Å); Sb3 from a starting structure with bonded anions, 0.17 eV higher (its largest move is S's 0.89 Å and its shortest new contact is S–S at 2.07 Å); Sb2 from a pushed guess, 0.20 eV higher (its largest move is S's 0.93 Å and its shortest new contact is S–S at 2.08 Å); Sb1 from a starting structure with an anion in the empty site, 0.30 eV higher; Sb1 from a starting structure with bonded anions, 0.35 eV higher; Sb2 from a starting structure with an anion in the empty site, 0.42 eV higher; Sb3 from the undistorted crystal, 0.51 eV higher; Sb2 from a starting structure with an anion in the empty site, 0.57 eV higher; Sb2 from a starting structure with bonded anions, 0.59 eV higher; Sb3 from its first guess, 0.64 eV higher; Sb1 from the undistorted crystal, 0.66 eV higher; Sb1 from its first guess, 0.73 eV higher; and 8 more."]}, "run_times": {"this_property": ["The learned potential PET-OMat, relaxations of a supercell with a vacancy (59 atoms, 3 defect positions): 49 s on 16 vCPUs (Intel Xeon).", "r²SCAN+rVV10 relaxation in a fixed cell, 41 runs (8 k-points): from 46 s (59 atoms, 8 steps) to 2.4 min (59 atoms, spin-polarised, 12 steps) on 16 vCPUs (AMD EPYC), summing to 53 min.", "r²SCAN+rVV10 single point, 69 runs (59 atoms): from 19 s (8 k-points) to 1.7 min (8 k-points, spin-polarised) on 16 vCPUs (AMD EPYC), summing to 52 min.", "r²SCAN+rVV10 single point, 2 runs (20 atoms): 22 s (108 k-points) and 32 s (24 k-points) on 4 vCPUs.", "Together these used 28 vCPU-hours.", "Its runs, timed or not, include those on the perfect crystal, but not any shared ones behind its element's energy."]}}